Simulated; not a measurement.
{"formula": "VFe4Ni3", "space_group": "Immm", "property": "relaxed structure and formation energy", "method": {"name": "r²SCAN", "program": "dft", "known_error": "On magnetic metals in our tests, it missed measured formation enthalpies by 0.08 eV per atom and volumes by 2% on average. Its competing phases and elements may have used any of our builds. Put on one zero, their energies agreed within 0.13 meV per atom in nine of ten, but about one magnetic run in fifty ended in another state."}, "notes": ["A learned potential took the relaxation's first steps, and DFT finished it. No distortion of lower symmetry was looked for, except any that an order of spins or orbitals brings, so the crystal may be unstable against one.", "The hull is built from a list of measured and predicted phases of these elements, in the same method. Most of those were relaxed by a learned potential and then loosely by DFT, which in a few left the potential's cell as it was.", "In our tests the cohesive energies of 22 transition metals missed by 0.4 eV per atom on average, and a compound carries its elements' errors in proportion.", "The states at the Fermi level are averaged over about 0.1 eV.", "A label such as Fe1 counts that element's sites, in the structure's order.", "The formation energy is relative to bcc V, ferromagnetic bcc Fe and ferromagnetic fcc Ni.", "Our list of phases has no other structure of this formula, so none was compared.", "r²SCAN puts the magnetic metals Cr, Fe and Co too low in energy beside many of their compounds, so one that has been made can seem unstable, most of all where that element is among its competing phases. In our tests, the formation energies of CoSb, Co₂P, Zr₂Co, HfCo₂, FeGe, FeSi and Cr₃Si lay about 0.1 to 0.2 eV per atom above measured ones, but those of Pt's alloys with Cr or Fe (CrPt₃, FePt, FePt₃ and Fe₃Pt) lay about as far below.", "r²SCAN can give a metal moments that are too large, or that the real one lacks, and can choose the wrong order."], "values": {"formation_energy_eV_per_atom": -0.084, "energy_above_hull_meV_per_atom": 46, "cohesive_energy_eV_per_atom": 4.75, "band_gap_eV": 0.0, "states_at_fermi_level_per_eV_per_atom": 0.48, "unenhanced_sommerfeld_coefficient_mJ_per_K2_per_mol_of_atoms": 1.13, "density_g_per_cm3": 8.09, "volume_Å3_per_atom": 11.56, "magnetic_order": "ferrimagnetic", "kind_of_order_is_decided_in_this_method": true, "net_moment_μB_per_formula_unit": 10.9, "dimensions_of_bonding": 3, "is_polar": false, "nearest_neighbours_Å": {"Fe–Fe": 2.48, "Fe–Ni": 2.48, "V–Ni": 2.48}, "neighbours": {"V": "8 Ni (4 at 2.48 and 4 at 2.58 Å) and 4 Fe at 2.49 Å [cuboctahedron]", "Fe1": "8 Fe (4 at 2.48, 2 at 2.58 and 2 at 2.64 Å) and 4 Ni (2 at 2.56 and 2 at 2.65 Å) [cuboctahedron]", "Fe2": "6 Ni (4 at 2.48 and 2 at 2.57 Å), 2 V at 2.49 Å and 4 Fe (2 at 2.58 and 2 at 2.64 Å) [cuboctahedron]", "Ni1": "4 V at 2.48 Å, 4 Ni at 2.50 Å and 4 Fe at 2.57 Å [cuboctahedron]", "Ni2": "8 Fe (4 at 2.48, 2 at 2.56 and 2 at 2.65 Å), 2 Ni at 2.50 Å and 2 V at 2.58 Å [cuboctahedron]"}, "shortest_distances_of_other_pairs_Å": {"V–V": 3.4}, "lowest_mixture_of_other_formulas": [{"formula": "VFe7", "space_group": "I4/mmm", "share_of_atoms": 0.4, "formation_energy_eV_per_atom": -0.08, "structure_is_from": "our own calculations"}, {"formula": "FeNi", "space_group": "P4/mmm", "share_of_atoms": 0.3, "formation_energy_eV_per_atom": -0.105, "structure_is_from": "the Materials Project"}, {"formula": "VNi3", "space_group": "I4/mmm", "share_of_atoms": 0.3, "formation_energy_eV_per_atom": -0.223, "structure_is_from": "the Materials Project"}], "energy_above_that_mixture_meV_per_atom": 46}, "structure": {"cell": {"a": 3.401, "b": 3.622, "c": 15.013}, "sites": [["V", "2a", 0, 0, 0], ["Fe", "4i", 0, 0, 0.2505], ["Fe", "4j", 0.5, 0, 0.1214], ["Ni", "2c", 0.5, 0.5, 0], ["Ni", "4j", 0.5, 0, 0.3781]], "relaxed_in": "r²SCAN", "before_relaxation": {"source": "a calculated one from the Alexandria database", "space_group": "Immm", "cell": {"a": 3.481, "b": 3.659, "c": 14.365}, "sites": [["V", "2a", 0, 0, 0], ["Fe", "4i", 0, 0, 0.2495], ["Fe", "4j", 0.5, 0, 0.1232], ["Ni", "2c", 0.5, 0.5, 0], ["Ni", "4j", 0.5, 0, 0.3771]]}}, "run_times": {"relaxation_and_ground_state": ["The learned potential PET-OMat, first guess at the structure, which DFT may not use (8 atoms): 7 s on 4 vCPUs (Intel Xeon).", "r²SCAN single point (8 atoms, 100 k-points, spin-polarised): 37 s on 4 vCPUs (AMD EPYC).", "r²SCAN relaxation, 3 runs (spin-polarised): from 13 s (8 atoms, 480 k-points, 7 steps) to 25 s (16 atoms, 216 k-points, 8 steps) on 16 vCPUs (AMD EPYC), summing to 53 s.", "r²SCAN single point, 16 runs (8 atoms, light settings): from 10 s (384 k-points) to 33 s (384 k-points, spin-polarised) on 4 vCPUs (AMD EPYC), summing to 4.7 min.", "r²SCAN single point, 16 runs (spin-polarised): from 8 s (16 atoms, 196 k-points, light settings) to 46 s (16 atoms, 200 k-points, light settings) on 16 vCPUs (AMD EPYC), summing to 5.2 min.", "r²SCAN single point with band energies (8 atoms, 1,125 k-points, bands at 391 k-points, spin-polarised): 25 s on 16 vCPUs (AMD EPYC).", "Together these used 2.1 vCPU-hours."]}}